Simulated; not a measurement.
{"formula": "DyPtIn", "space_group": "P-62m", "property": "orbital make-up of the electronic states", "method": {"name": "r²SCAN, with Löwdin's projections of the states", "program": "our DFT code", "known_error": "In our tests on 61 crystals, our DFT code and VASP agreed within 0.05 eV on a centre and 1 point on a share nine times in ten, but another choice of orbitals often changes a share by 10 to 60% of itself, and typically moves a centre by 0.1 eV, or by 0.3 for an early metal's d and 0.7 for a metal's p."}, "notes": ["Our DFT code projects the states on free atoms' orbitals, made orthogonal by Löwdin's method, and our own script averages over energy, so counts and shares are approximate.", "A shell's centre is the mean energy of the middle 80% of its filled states, over all its element's atoms, and its marks are the means around their 10% and 90% points. Its count includes its share of the bonds, so a formally empty shell has one too.", "Energies are from the Fermi level, and states are counted down to −12 eV, or −17 for Dy 5d, In 5s and In 5p. A shell may have gaps between its marks, so its centre is a mean and needn't be a level. Weight in a distant band can pull a mark far out, and the centre too.", "Densities of states are of both spins, and are converged to about 5%, except beside narrow peaks and in dips. Those at the Fermi level are averaged over about 0.1 eV, so beside a steep edge they take in its tail.", "The rest of the states lies in shells that aren't named, such as most elements' outer s, or in no orbital, as between the atoms. Most metals' empty p shells aren't projected on, so their neighbours' counts and shares take in part of that weight.", "The d shell of Dy is wide enough to take in part of the neighbours' states, so its weight in the filled states and at the Fermi level can be too high.", "These states are calculated without spin–orbit coupling, which would split In 5p and Pt 5d.", "The remaining notes are on the crystal's structure and ground state.", "Dy is calculated as trivalent, with its 4f electrons held in the core, so their moment and levels are left out. Its PAW file is pslibrary's, regenerated with an added f projector that was set by agreement with VASP.", "The ground state's values with spin–orbit coupling are our DFT code's without it, plus the changes that VASP finds in r²SCAN, since our DFT code can't add it with our PAW files that hold 4f electrons in the core."], "caution": "The crystal's structure or ground state is in some doubt; see the notes after the results.", "structure": {"cell": {"a": 7.626, "c": 3.84}, "sites": [["Dy", "3f", 0.4064, 0, 0], ["Pt", "1a", 0, 0, 0], ["Pt", "2d", "1/3", "2/3", 0.5], ["In", "3g", 0.7397, 0, 0.5]], "relaxed_in": "r²SCAN", "starting_structure": "a measured one from the Crystallography Open Database"}, "values": {"filled_shells": {"Dy 5d": {"electrons_per_atom": 2.1, "centre_eV": -2.63, "lower_mark_eV": -5.8, "upper_mark_eV": -0.2}, "Pt 5d": {"electrons_per_atom": 9.0, "centre_eV": -3.41, "lower_mark_eV": -4.4, "upper_mark_eV": -2.3}, "In 5s": {"electrons_per_atom": 1.1, "centre_eV": -5.99, "lower_mark_eV": -8.2, "upper_mark_eV": -1.8}, "In 5p": {"electrons_per_atom": 2.2, "centre_eV": -2.78, "lower_mark_eV": -6.0, "upper_mark_eV": -0.3}}, "states_at_the_fermi_level_per_eV_per_atom": 0.8, "mean_states_per_eV_per_atom_in_ranges_from_the_fermi_level": {"−1.5 to 0 eV": 0.49, "−0.3 to 0 eV": 0.68, "0 to 0.3 eV": 0.53, "0 to 1.5 eV": 0.34}, "shares_at_the_fermi_level_percent": {"Dy 5d": 43, "In 5p": 36, "Pt 5d": 10, "In 5s": 1, "the rest": 10}, "states_at_the_fermi_level_per_eV_per_atom_of_its_element": {"Dy 5d": 1.03, "Pt 5d": 0.25, "In 5s": 0.028, "In 5p": 0.85}}, "ground_state": {"method": "r²SCAN", "program": "our DFT code", "energy_above_hull_meV_per_atom": 0, "magnetic_order_without_4f_moments": "none"}, "notes_on_the_results": {"notes": ["Within 1.5 eV of the Fermi level the density of states, per eV and atom and averaged over about 0.1 eV, is highest (0.82) at −0.05 eV. It stays above half of that from −0.78 to +0.33 eV. Within 1.5 eV of the Fermi level it is lowest (0.22) at +1.00 eV.", "The remaining notes are on the crystal's structure and ground state.", "Learned potentials relaxed some other structures of this formula and put them higher, and DFT didn't calculate them, so one may still be lower."]}, "run_times": {"this_property": ["Our DFT code, r²SCAN single point with density of states (9 atoms, 324 k-points, 1,700-point k-mesh for the density of states): 19 s on 16 vCPUs (AMD EPYC)."]}}